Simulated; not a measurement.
{"formula": "CaMg2Bi2", "space_group": "P-3m1", "property": "point defect", "of": {"defect": "C on Bi's site"}, "method": {"name": "r²SCAN+rVV10 supercell at one k-point, searched from several starting structures in PBEsol, corrected for its size, and set against HSE06's band edges", "program": "VASP 6.6.1, with our DFT code for the band edges and the permittivity, and pydefect 0.10.1 for the correction", "known_error": "Twenty-four acceptors' levels were 0.26 eV from measured ones on average, and mostly too deep; formation energies were 0.5 eV off for Schottky and Frenkel pairs, nearly all in halides, and a like calculation of neutral oxygen vacancies was 0.8 eV off."}, "notes": ["Charges from +1 to −1 were calculated, in a supercell of 50 atoms whose images lie 11.2 Å apart. There, at one mean-value k-point, away from Γ, VASP relaxed six defect structures with PBEsol, and then, with r²SCAN+rVV10, the best at each charge that the defect held. A relaxation stops, often at its first step in the second functional, once it is predicted to gain under 4 meV more in the first or 8 meV in the second, and that gain is counted. One that runs out of steps may have up to 50 meV left. The size correction (after Kumagai and Oba) uses a static permittivity of 16.1 to 18.0 by axis.", "Only the nearest neighbours are listed, so longer bonds may be left out.", "The remaining notes are on the crystal's structure and ground state.", "The ground state's two gaps alone don't show whether spin–orbit coupling has inverted the bands.", "Without spin–orbit coupling, the gap in r²SCAN+rVV10 of a compound of Pb, Bi or Po can be far wider than the real one, as it is in PbTe and Bi₂Te₃.", "With spin–orbit coupling a gap in r²SCAN+rVV10 is usually too narrow, unless the bands are inverted, so it needn't be nearer the real one than the gap without."], "values": {"host_band_gap_eV": 1.12, "stable_charges": [0, -1], "transition_levels": [{"charges": "0/-1", "above_valence_band_eV": 0.01, "below_conduction_band_eV": 1.1, "kind": "shallow acceptor"}], "formation_energy_with_fermi_level_at_valence_band_top_eV": {"0": 2.61, "-1": 2.62}, "formation_energy_with_fermi_level_in_mid_gap_eV": 2.06, "growth_for_these_energies": {"favours_the_defect": "most", "chemical_potentials_from_elements_at_0_K_eV": {"C": 0.0, "Bi": -1.24}, "in_equilibrium_with": ["elemental C", "elemental Mg", "solid Ca₂MgBi₂ from OQMD"]}}, "structure": {"cell": {"a": 4.735, "c": 7.652}, "sites": [["Ca", "1a", 0, 0, 0], ["Mg", "2d", "1/3", "2/3", 0.3715], ["Bi", "2d", "1/3", "2/3", 0.7591]], "relaxed_in": "r²SCAN+rVV10", "starting_structure": "a measured one from the Crystallography Open Database"}, "ground_state": {"method": "r²SCAN+rVV10", "program": "our DFT code", "energy_above_hull_meV_per_atom": 0, "magnetic_order": "none"}, "notes_on_the_results": {"notes": ["Aligned by the mean electrostatic potential, HSE06's valence-band top lies 0.13 eV below r²SCAN+rVV10's, and its conduction-band bottom 0.01 eV below r²SCAN+rVV10's, whose gap is 1.00 eV with the supercell's settings. These values leave out spin–orbit coupling, which narrows the ground state's gap by 0.58 eV. Unless it is said below, a deep level stays put while those edges move, so its depth changes by that edge's shift.", "The level (0/−1) is shallow: no deeper state of its hole was found by a search that began in PBEsol, and a hydrogen-like model with a calculated band mass of 0.29 free-electron masses binds it by roughly 0.014 eV.", "At a charge of −1, it has 4 Mg at 2.27 to 2.48 Å and 3 Ca at 3.06 to 3.16 Å, where Bi had 4 Mg at 2.91 to 2.97 Å and 3 Ca at 3.30 Å, and lies 0.3 Å off the site."]}, "run_times": {"this_property": ["Our DFT code, r²SCAN single point, 2 runs (5 atoms): 6 s (75 k-points) and 9 s (288 k-points) on 4 vCPUs (Intel Xeon).", "Our DFT code, r²SCAN single point with band energies, 3 runs (5 atoms): from 6 s (75 k-points, bands at 25 k-points) to 10 s (75 k-points, bands at 68 k-points) on 4 vCPUs, summing to 22 s.", "Our DFT code, HSE06 single point (5 atoms, 144 k-points): 21 s on 16 vCPUs (AMD EPYC).", "Our DFT code, r²SCAN DFPT Γ-point phonons, permittivity and Born charges with their ground state (5 atoms, 196 k-points, further k-points of its own for the field's response): 39 s on 16 vCPUs (AMD EPYC).", "pydefect, finite-size charge corrections, 5 runs: 2 to 4 s each on 4 vCPUs, summing to 14 s.", "Its runs, timed or not, include those on the perfect crystal, and any on an element, but not those behind its hull of competing phases."]}}